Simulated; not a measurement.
{"formula": "Ba4GaON3", "space_group": "Pbca", "property": "band gap under pressure", "method": {"name": "r²SCAN, from cells of slightly less and more volume with the shape and atoms relaxed, at 0 K", "program": "dft", "known_error": "In our tests of r²SCAN on nine mostly stiff crystals without moments, the gap's dE/d ln V was on average 1.0 eV from the measured one and its dE/dP 7 meV per GPa, though a soft crystal's error per GPa can be many times that."}, "notes": ["The remaining notes are on the crystal's structure and ground state.", "The gap in r²SCAN is typically 20 to 30% too narrow, by our tests."], "caution": "Some of these results are doubtful; see the notes after them.", "structure": {"cell": {"a": 7.876, "b": 24.719, "c": 7.865}, "sites": [["Ba", "8c", 0.0172, 0.0609, 0.1464], ["Ba", "8c", 0.0515, 0.7347, 0.7364], ["Ba", "8c", 0.1408, 0.5625, 0.8359], ["Ba", "8c", 0.1906, 0.149, 0.4661], ["Ga", "8c", 0.2025, 0.1712, 0.0154], ["O", "8c", 0.2613, 0.0266, 0.5219], ["N", "8c", 0.0714, 0.1275, 0.8609], ["N", "8c", 0.1415, 0.6316, 0.1508], ["N", "8c", 0.1874, 0.2471, 0.0094]], "relaxed_in": "r²SCAN", "starting_structure": "a measured one from the Crystallography Open Database"}, "values": {"gap_slope_with_pressure_meV_per_GPa": null, "gap_slope_with_log_volume_eV": null, "least_direct_gap_slope_with_log_volume_eV": null, "hydrostatic_bulk_modulus_GPa": 44.1}, "ground_state": {"method": "r²SCAN", "program": "dft", "energy_above_hull_meV_per_atom": 50, "band_gap_eV": 1.55, "magnetic_order": "none"}, "notes_on_the_results": {"notes": ["With 2% less and more volume (steps of 0.02 in ln V), and the shape and atoms relaxed, the pressure changes by +0.95 and −0.82 GPa, which is a bulk modulus of 44.1 GPa. Each 1% of volume changes a by 0.55%, b by 0.10% and c by 0.35%.", "The r²SCAN gap changes by +10 meV when squeezed and by +5 meV when stretched. Those make no single slope. The squeezed side alone gives a dE/d ln V of −0.48 eV and the stretched side 0.23, and neither counts as a result.", "The least direct gap changes by +11 meV when squeezed and by +4 meV when stretched. Those make no single slope. The squeezed side alone gives a dE/d ln V of −0.54 eV and the stretched side 0.20, and neither counts as a result.", "A small strain leads to a lower energy, so the structure may be unstable, and these results are for it with its symmetry kept."]}, "run_times": {"this_property": ["r²SCAN relaxation in a fixed cell, 8 runs (72 atoms, 32 k-points): from 72 s to 2.8 min (both of those: 6 steps) on 16 vCPUs, summing to 15 min.", "r²SCAN single point with band energies, 3 runs (72 atoms, 9 k-points, bands at 21 k-points): 43 to 49 s each on 16 vCPUs (Intel Xeon), summing to 2.3 min.", "Together these used 4.7 vCPU-hours."]}}